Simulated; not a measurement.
{"formula": "CrAu3", "space_group": "Pm-3m", "property": "relaxed structure and formation energy", "method": {"name": "r²SCAN", "program": "our DFT code", "known_error": "On magnetic metals in our tests, it missed measured formation enthalpies by 0.08 eV per atom and volumes by 2% on average. Its competing phases and elements may have used any of our builds. Put on one zero, their energies agreed within 0.13 meV per atom in nine of ten, but about one magnetic run in fifty ended in another state."}, "notes": ["A learned potential took the relaxation's first steps, and DFT finished it. No distortion of lower symmetry was looked for, except any that an order of spins or orbitals brings, so the crystal may be unstable against one.", "The values with spin–orbit coupling rest on a further run, with no atom moved and the spins started along c. All the others leave it out. In our tests on six compounds, our DFT code and VASP differed by 0.01 eV per atom on average in the coupling's effect on the formation energy.", "The hull is built from a list of measured and predicted phases of these elements, in the same method. Most of those were relaxed by a learned potential and then loosely by DFT, which in a few left the potential's cell as it was.", "In our tests the cohesive energies of 22 transition metals missed by 0.4 eV per atom on average, and a compound carries its elements' errors in proportion.", "The states at the Fermi level are averaged over about 0.1 eV.", "The formation energy is relative to antiferromagnetic bcc Cr and fcc Au.", "r²SCAN puts the magnetic metals Cr, Fe and Co too low in energy beside many of their compounds, so one that has been made can seem unstable, most of all where that element is among its competing phases. In our tests, the formation energies of CoSb, Co₂P, Zr₂Co, HfCo₂, FeGe, FeSi and Cr₃Si lay about 0.1 to 0.2 eV per atom above measured ones, but those of Pt's alloys with Cr or Fe (CrPt₃, FePt, FePt₃ and Fe₃Pt) lay about as far below.", "r²SCAN can give a metal moments that are too large, or that the real one lacks, and can choose the wrong order."], "structure": {"cell": {"a": 4.089}, "sites": [["Cr", "1a", 0, 0, 0], ["Au", "3c", 0, 0.5, 0.5]], "relaxed_in": "r²SCAN", "before_relaxation": {"source": "a calculated one from the Open Quantum Materials Database", "space_group": "Pm-3m", "cell": {"a": 4.094}, "sites": [["Cr", "1a", 0, 0, 0], ["Au", "3c", 0, 0.5, 0.5]]}}, "values": {"formation_energy_eV_per_atom": -0.061, "energy_above_hull_meV_per_atom": 31, "cohesive_energy_eV_per_atom": 3.5, "band_gap_eV": 0.0, "states_at_fermi_level_per_eV_per_atom": 0.32, "unenhanced_sommerfeld_coefficient_mJ_per_K2_per_mol_of_atoms": 0.75, "density_g_per_cm3": 15.61, "volume_Å3_per_atom": 17.1, "magnetic_order": "ferromagnetic", "kind_of_order_is_decided_in_this_method": true, "net_moment_μB_per_formula_unit": 4.61, "formation_energy_with_spin_orbit_eV_per_atom": -0.071, "band_gap_with_spin_orbit_eV": 0.0, "states_at_fermi_level_with_spin_orbit_per_eV_per_atom": 0.35, "dimensions_of_bonding": 3, "is_polar": false, "nearest_neighbours_Å": {"Cr–Au": 2.89}, "neighbours": {"Cr": "12 Au at 2.89 Å [cuboctahedron]", "Au": "4 Cr at 2.89 Å and 8 Au at 2.89 Å [cuboctahedron]"}, "lowest_mixture_of_other_formulas": [{"formula": "CrAu4", "space_group": "I4/m", "share_of_atoms": 0.833, "formation_energy_eV_per_atom": -0.08, "structure_is_from": "the Materials Project"}, {"formula": "CrAu", "space_group": "P4/mmm", "share_of_atoms": 0.167, "formation_energy_eV_per_atom": -0.147, "structure_is_by_analogy": true}], "energy_above_that_mixture_meV_per_atom": 31}, "notes_on_the_results": {"notes": ["Another structure of this formula, one from Alexandria in space group I4/mmm, lies 26 meV per atom below the crystal. That structure has a formation energy of −0.086 eV per atom and 17.1 Å³ per atom, and is listed with 8 atoms in its primitive cell. On its own mesh of k-points, that structure's gap is zero in r²SCAN."]}, "run_times": {"relaxation_and_ground_state": ["The learned potential PET-OMat, first guess at the structure, which DFT may not use (4 atoms): 8 s on 4 vCPUs (Intel Xeon).", "Our DFT code, r²SCAN single point, 8 runs (spin-polarised): from 4 s (4 atoms, 128 k-points) to 32 s (8 atoms, 648 k-points) on 4 vCPUs (Intel Xeon), summing to 91 s.", "Our DFT code, r²SCAN single point (16 atoms, 256 k-points, spin-polarised, light settings): 11 s on 16 vCPUs (Intel Xeon).", "Our DFT code, r²SCAN relaxation (4 atoms, 9×9×9 k-mesh, spin-polarised, 4 steps): 11 s on 4 vCPUs (Intel Xeon).", "Our DFT code, r²SCAN relaxation, 2 runs (spin-polarised): 9 s (4 atoms, 3,456 k-points, 4 steps) and 10 s (8 atoms, 300 k-points, 6 steps) on 16 vCPUs (Intel Xeon).", "Our DFT code, r²SCAN single point with band energies (4 atoms, 3,456 k-points, bands at 140 k-points, spin-polarised): 22 s on 4 vCPUs (Intel Xeon).", "Our DFT code, r²SCAN single point with density of states (4 atoms, 2,048 k-points, spin-polarised): 19 s on 4 vCPUs (Intel Xeon).", "Our DFT code, r²SCAN+SOC single point with density of states (4 atoms, 2,048 k-points): 29 s on 16 vCPUs (Intel Xeon).", "Together these used 26 vCPU-minutes."]}}